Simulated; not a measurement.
{"title": "SiH₂Cl₂(g) → SiH₂Cl* + Cl*, at the two atoms of one dimer (bare Ge and bare Ge) on otherwise H-covered Si(001)-2×1", "sort": "dissociative adsorption", "process": "epitaxy on Si from the vapour, or its doping, pretreatment or contamination", "equation": "SiH₂Cl₂(g) → SiH₂Cl* + Cl*", "surface": "H-covered Si(001)-2×1: rows of dimers, eight to a cell. Each dangling bond bears H, except at the reacting site. The site is the two atoms of one dimer (Ge and Ge), which are bare. What it costs to uncover a site isn't counted. In the equation, * marks a group on the surface.", "molecules": ["dichlorosilane"], "series": [{"series": "dissociative adsorption, as the site's atoms change (reaction: SiH₂Cl₂(g) → SiH₂Cl* + Cl*; crystal: Si; face: (001)-2×1; cover of the other sites: H; site: the two atoms of one dimer)", "what_changes": "the site's atoms", "here": "at the two atoms of one dimer (bare Ge and bare Ge)"}, {"series": "dissociative adsorption, as the reaction changes (crystal: Si; face: (001)-2×1; cover of the other sites: H; at the two atoms of one dimer (bare Ge and bare Ge))", "what_changes": "the reaction", "here": "SiH₂Cl₂(g) → SiH₂Cl* + Cl*"}, {"series": "dissociative adsorption, as the crystal changes (reaction: SiH₂Cl₂(g) → SiH₂Cl* + Cl*; face: (001)-2×1; cover of the other sites: H; strain: that of growth on Si; at the two atoms of one dimer (bare Ge and bare Ge))", "what_changes": "the crystal", "here": "Si"}, {"series": "dissociative adsorption, as the face changes (reaction: SiH₂Cl₂(g) → SiH₂Cl* + Cl*; crystal: Si; cover of the other sites: H; site's atoms: Ge and Ge)", "what_changes": "the face", "here": "(001)-2×1, at the two atoms of one dimer (bare Ge and bare Ge)"}, {"series": "dissociative adsorption, as the site changes (reaction: SiH₂Cl₂(g) → SiH₂Cl* + Cl*; crystal: Si; face: (001)-2×1; cover of the other sites: H; site's atoms: Ge and Ge)", "what_changes": "the site", "here": "at the two atoms of one dimer (bare Ge and bare Ge)"}], "method": {"slab": "The slab has 7 atomic layers, and was built at the bulk's r²SCAN+rVV10 lattice constants. Its lowest two layers are held, as is the underside's ending of H. The top's reconstruction and cover were chosen, and weren't tested against others. For this record DFT relaxed all but the 64 held atoms of the slab's 158 (Ge₂Si₁₁₀H₄₆), in a periodic cell of 15.37 by 15.37 Å at 90° (2.36 nm²) that is 27.5 Å high.", "dft": "Plane-wave PAW DFT in our DFT code, with a cutoff of 510 eV (around which the plane waves fade out), the single k-point (0.25, 0.25), Gaussian smearing of 0.02 eV and a dipole correction. Each gas is one molecule in a box, at the same cutoff. Structures were converged on r²SCAN+rVV10's own forces, to 0.03 eV/Å unless a doubt says otherwise, by our optimiser, in which a learned potential only chooses the next point. Each energy is then a single point with a search for lower electronic states, magnetic ones included. The values in HSE06-D3(BJ), rev-vdW-DF2, RPBE and ωB97M-V are such single points on r²SCAN+rVV10's structures, and not those methods' own minima or saddles. RPBE has no dispersion term, so can put a state that dispersion binds, as it does a large adsorbed molecule, far too high.", "search": "Paths were searched with the potential PET-MAD (PET-MAD-S 1.6, learned from r²SCAN without spin), with D3(BJ) added. From 2 choices of reacting atoms it relaxed 112 poses with the bonds half made, tried to climb from 20 of them to saddles, and drove the bonds from 10 other starts, and found 10 paths, repeats included. 4 of the lowest paths were then tried in DFT. The record gives one that runs downhill from the gas if there is one, and otherwise the lowest, preferring those without side reactions. Each saddle has a negative curvature in DFT, and was followed down on both sides. A lower path, or another reaction altogether, may exist. Any barrier between the gas and the path's start wasn't searched for in DFT.", "zero_point_terms": "They are harmonic, from the vibrations of 11 atoms at and around the reacting bonds, with all the others held. Each is for r²SCAN+rVV10's own states, and needn't suit a method whose value is between others.", "warnings": "The optimiser's points go through the program's interface for dynamics, which can warn of a trajectory's energy whenever the search jumps to an unrelated structure. A real change of electronic state at a given structure shows against its single point, and is then listed as a doubt."}, "known_errors": ["This sort of step missed our check against measurements. Against 3 measured activation energies of hydrides' and HCl's sticking on Si(001) and Ge(001), with zero-point terms added and the lowest of our mechanisms for each, r²SCAN+rVV10 was off by 0.33 eV on average (98% of their mean size), and too low in each. On the same structures the error was 0.26 eV (77%) in HSE06-D3(BJ), 0.21 eV (62%) in rev-vdW-DF2, 0.19 eV (57%) in RPBE. An apparent activation energy of sticking is only a rough measure of the saddle's energy from the gas.", "In 94 random steps of this kind, a second search with two to four times the tries found a path more than 0.1 eV lower, or one with no barrier, in 6, where barriers averaged 1.0 eV. Six slower ones hadn't ended, and neither search can find a mechanism that wasn't among its routes.", "On our structures, mostly of non-metals, VASP's single points repeated 133 of r²SCAN+rVV10's barriers to 0.008 eV on average (1% of their mean size), and 159 reaction energies to 0.012 eV (1%). A finer k-mesh moved such values by under 0.01 eV on average (under 1%), and by 0.17 eV at most.", "Energies are electronic ones, extrapolated to no smearing, with no zero-point, thermal or entropy terms and no spin–orbit coupling. They hold for this slab and coverage, and the slab's size wasn't varied for this case."], "reacting_bonds": {"site_and_mechanism": "SiH₂Cl goes to a surface Ge atom and Cl to the other", "bonds_to_form": ["Si159–Ge12", "Cl160–Ge11"], "bonds_to_break": ["Si159–Cl160"]}, "outcome": "One saddle was found on the path.", "values": [{"quantity": "barrier", "definition": "The energy of the saddle less that of the path's start.", "eV": {"r²SCAN+rVV10": 0.29, "HSE06-D3(BJ)": 0.3, "rev-vdW-DF2": 0.38, "RPBE": 0.44, "ωB97M-V": 0.42}, "agreement": "The slab's 4 methods with dispersion span 0.13 eV, or 45% of r²SCAN+rVV10's value.", "zero_point_term_to_add_eV": {"r²SCAN+rVV10": -0.02}}, {"quantity": "saddle's energy from the gas", "definition": "The energy of the saddle less that of the reactants apart. It's negative where the saddle lies below the gas's level.", "eV": {"r²SCAN+rVV10": -0.13, "HSE06-D3(BJ)": -0.23, "rev-vdW-DF2": -0.01, "RPBE": 0.52, "ωB97M-V": -0.1}, "agreement": "The slab's 4 methods with dispersion agree on the sign, and span 0.22 eV, or 169% of r²SCAN+rVV10's value. RPBE, without dispersion, has the opposite sign to r²SCAN+rVV10.", "zero_point_term_to_add_eV": {"r²SCAN+rVV10": -0.01}}, {"quantity": "reverse barrier", "definition": "The energy of the saddle less that of the path's end.", "eV": {"r²SCAN+rVV10": 1.56, "HSE06-D3(BJ)": 1.64, "rev-vdW-DF2": 1.43, "RPBE": 1.38, "ωB97M-V": 1.69}, "agreement": "The slab's 4 methods with dispersion span 0.26 eV, or 17% of r²SCAN+rVV10's value.", "zero_point_term_to_add_eV": {"r²SCAN+rVV10": -0.02}}, {"quantity": "largest rise", "definition": "Each method's own largest rise from one state to a later one, between the reactants and the products, among the states that it calculated. In r²SCAN+rVV10 it's from the path's start to the saddle.", "eV": {"r²SCAN+rVV10": 0.29, "HSE06-D3(BJ)": 0.3, "rev-vdW-DF2": 0.38, "RPBE": 0.52, "ωB97M-V": 0.42}, "agreement": "The slab's 4 methods with dispersion span 0.13 eV, or 45% of r²SCAN+rVV10's value.", "zero_point_term_to_add_eV": {"r²SCAN+rVV10": -0.02}}, {"quantity": "adsorption energy", "definition": "The energy of the path's start less that of the reactants apart. It's negative where the gas binds, before it reacts. Only places near the reacting sites were searched.", "eV": {"r²SCAN+rVV10": -0.41, "HSE06-D3(BJ)": -0.53, "rev-vdW-DF2": -0.39, "RPBE": 0.08, "ωB97M-V": -0.53}, "agreement": "The slab's 4 methods with dispersion agree on the sign, and span 0.14 eV, or 34% of r²SCAN+rVV10's value. RPBE, without dispersion, has the opposite sign to r²SCAN+rVV10.", "zero_point_term_to_add_eV": {"r²SCAN+rVV10": 0.01}}, {"quantity": "reaction energy", "definition": "The energy of the path's end less that of the reactants apart. It's negative where the step releases energy. The product is the minimum in which this path ends, and may not be the lowest.", "eV": {"r²SCAN+rVV10": -1.68, "HSE06-D3(BJ)": -1.87, "rev-vdW-DF2": -1.44, "RPBE": -0.86, "ωB97M-V": -1.79}, "agreement": "The slab's 4 methods with dispersion agree on the sign, and span 0.43 eV, or 26% of r²SCAN+rVV10's value. RPBE, without dispersion, has the same sign as r²SCAN+rVV10.", "zero_point_term_to_add_eV": {"r²SCAN+rVV10": 0.01}}], "rate_constants": {"about": "log₁₀ of rates in s⁻¹ over one saddle at one site, by harmonic transition-state theory. Each takes its method's energies, and r²SCAN+rVV10's quantum vibrations of the atoms that the zero-point terms cover, with those under 50 cm⁻¹ raised to that. The spread is that of the methods with dispersion. It isn't the whole error, since tunnelling, other paths, anharmonic motion and the other atoms' entropy are left out. None is given where a barrier is too low for the theory, or from a molecule that the method binds by under 3kT. They haven't been checked against measurements, and aren't rates of growth or etching.", "tables": [{"of": "From the gas over the saddle. It's for a free site and an ideal gas at 1 Torr, and holds while adsorbed molecules mostly desorb again. None is given where they would mostly fill the site.", "rates": [{"celsius": 400, "log10_per_second": {"r²SCAN+rVV10": 1.6, "HSE06-D3(BJ)": 2.4, "rev-vdW-DF2": 0.8, "RPBE": -3.2, "ωB97M-V": 1.5}, "spread_in_decades": 1.6}, {"celsius": 600, "log10_per_second": {"r²SCAN+rVV10": 1.6, "HSE06-D3(BJ)": 2.2, "rev-vdW-DF2": 1.0, "RPBE": -2.1, "ωB97M-V": 1.5}, "spread_in_decades": 1.2}, {"celsius": 800, "log10_per_second": {"r²SCAN+rVV10": 1.7, "HSE06-D3(BJ)": 2.1, "rev-vdW-DF2": 1.1, "RPBE": -1.4, "ωB97M-V": 1.5}, "spread_in_decades": 1.0}, {"celsius": 1000, "log10_per_second": {"r²SCAN+rVV10": 1.7, "HSE06-D3(BJ)": 2.1, "rev-vdW-DF2": 1.3, "RPBE": -0.9, "ωB97M-V": 1.6}, "spread_in_decades": 0.8}]}, {"of": "From the path's start over the saddle. The molecule can desorb instead, so this doesn't rank gases by how readily they react.", "rates": [{"celsius": 400, "log10_per_second": {"r²SCAN+rVV10": 9.7, "HSE06-D3(BJ)": 9.6, "rev-vdW-DF2": 9.0, "RPBE": null, "ωB97M-V": 8.7}, "spread_in_decades": 1.0}, {"celsius": 600, "log10_per_second": {"r²SCAN+rVV10": 10.2, "HSE06-D3(BJ)": 10.1, "rev-vdW-DF2": 9.7, "RPBE": null, "ωB97M-V": 9.4}, "spread_in_decades": 0.8}, {"celsius": 800, "log10_per_second": {"r²SCAN+rVV10": 10.5, "HSE06-D3(BJ)": 10.4, "rev-vdW-DF2": 10.1, "RPBE": null, "ωB97M-V": 9.9}, "spread_in_decades": 0.6}, {"celsius": 1000, "log10_per_second": {"r²SCAN+rVV10": 10.7, "HSE06-D3(BJ)": 10.6, "rev-vdW-DF2": 10.3, "RPBE": null, "ωB97M-V": 10.2}, "spread_in_decades": 0.5}]}, {"of": "Backwards from the path's end over the saddle.", "rates": [{"celsius": 400, "log10_per_second": {"r²SCAN+rVV10": 0.7, "HSE06-D3(BJ)": 0.1, "rev-vdW-DF2": 1.7, "RPBE": 2.0, "ωB97M-V": -0.3}, "spread_in_decades": 2.0}, {"celsius": 600, "log10_per_second": {"r²SCAN+rVV10": 3.3, "HSE06-D3(BJ)": 2.9, "rev-vdW-DF2": 4.1, "RPBE": 4.4, "ωB97M-V": 2.6}, "spread_in_decades": 1.5}, {"celsius": 800, "log10_per_second": {"r²SCAN+rVV10": 5.0, "HSE06-D3(BJ)": 4.6, "rev-vdW-DF2": 5.6, "RPBE": 5.8, "ωB97M-V": 4.4}, "spread_in_decades": 1.2}, {"celsius": 1000, "log10_per_second": {"r²SCAN+rVV10": 6.2, "HSE06-D3(BJ)": 5.8, "rev-vdW-DF2": 6.7, "RPBE": 6.9, "ωB97M-V": 5.6}, "spread_in_decades": 1.1}]}]}, "states": {"about": "All of these are r²SCAN+rVV10's, unless a key names another method. An atom's number is its place in the cell, and a bonded neighbour is any atom within about 1.3 times the sum of the covalent radii, which at a saddle can be a mere contact. Energies count from the surface before the step, with any arriving gas far away. An imaginary wavenumber is from DFT's curvature along a direction that the optimiser's model gave, so its size is a lower limit. Stiff vibrations are the harmonic ones above 1300 cm⁻¹, of the atoms around the reacting bonds alone. Bader's charges are left out where their basins were doubtful, and on a slab with covalent bonds between like atoms, where their signs can mislead. Löwdin's are on another scale, and are too positive by the electrons that their orbitals miss, as their mean shows. A slab's gap and edges are those of the whole thin slab at its k-points, surface states and underside included, so they aren't the material's own. Those points omit Γ, so they can overstate even the slab's gap, and serve only to compare states. Where a molecule has no bound empty level, its LUMO is a state of its box. The dipole is the whole cell's, and is positive where its positive end is on top.", "in_order": [{"state": "the surface before the step", "is": "a minimum", "bonded_neighbours_Å": {"Ge11": "Si23 2.38, Si27 2.38, Ge12 2.48", "Ge12": "Si24 2.47, Si28 2.47, Ge11 2.48"}, "loewdin_charges_e": {"Ge11": 0.19, "Ge12": -0.16, "mean of all atoms": 0.04}, "gap_eV": {"r²SCAN+rVV10": 1.22, "HSE06-D3(BJ)": 1.64}, "band_edges_from_the_vacuum_eV": {"r²SCAN+rVV10": {"highest_filled": -5.28, "lowest_empty": -4.06}, "HSE06-D3(BJ)": {"highest_filled": -5.48, "lowest_empty": -3.83}}, "dipole_e_Å": 0.16}, {"state": "the arriving gas", "is": "a molecule of SiH₂Cl₂", "lengths_Å": {"Si159–Cl160": 2.04}, "stiff_vibrations_per_cm": [2268, 2280], "bonded_neighbours_Å": {"Si159": "H162 1.47, H163 1.47, Cl160 2.04, Cl161 2.04", "Cl160": "Si159 2.04"}, "loewdin_charges_e": {"Si159": 0.97, "Cl160": -0.24, "mean of all atoms": 0.07}, "homo_lumo_gap_eV": {"r²SCAN+rVV10": 7.38, "HSE06-D3(BJ)": 8.03}}, {"state": "the path's start", "is": "a minimum", "energy_eV": -0.41, "lengths_Å": {"Si159–Ge12": 3.73, "Cl160–Ge11": 2.81, "Si159–Cl160": 2.09}, "stiff_vibrations_per_cm": [2280, 2309], "bonded_neighbours_Å": {"Ge11": "Si23 2.38, Si27 2.38, Ge12 2.52", "Ge12": "Si24 2.46, Si28 2.46, Ge11 2.52", "Si159": "H163 1.47, H162 1.47, Cl161 2.04, Cl160 2.09", "Cl160": "Si159 2.09"}, "loewdin_charges_e": {"Ge11": 0.18, "Ge12": -0.22, "Si159": 0.94, "Cl160": -0.16, "mean of all atoms": 0.04}, "gap_eV": {"r²SCAN+rVV10": 1.57, "HSE06-D3(BJ)": 1.99}, "dipole_e_Å": 0.33}, {"state": "the saddle", "is": "a saddle", "energy_eV": -0.13, "lengths_Å": {"Si159–Ge12": 2.65, "Cl160–Ge11": 2.4, "Si159–Cl160": 2.32}, "angles_deg": {"Cl160–Si159–Ge12": 83, "Si159–Cl160–Ge11": 101}, "imaginary_wavenumber_per_cm": 85, "stiff_vibrations_per_cm": [2193, 2242], "bonded_neighbours_Å": {"Ge11": "Si23 2.38, Si27 2.38, Cl160 2.40, Ge12 2.46", "Ge12": "Si24 2.41, Si28 2.41, Si159 2.65, Ge11 2.46", "Si159": "H163 1.48, H162 1.48, Cl161 2.13, Cl160 2.32, Ge12 2.65", "Cl160": "Si159 2.32, Ge11 2.40"}, "loewdin_charges_e": {"Ge11": 0.2, "Ge12": -0.16, "Si159": 0.78, "Cl160": -0.12, "mean of all atoms": 0.04}, "gap_eV": {"r²SCAN+rVV10": 1.94, "HSE06-D3(BJ)": 2.38}, "dipole_e_Å": -0.29}, {"state": "the path's end", "is": "a minimum", "energy_eV": -1.68, "lengths_Å": {"Si159–Ge12": 2.37, "Cl160–Ge11": 2.19, "Si159–Cl160": 4.03}, "stiff_vibrations_per_cm": [2210, 2228], "bonded_neighbours_Å": {"Ge11": "Cl160 2.19, Si27 2.39, Si23 2.39, Ge12 2.50", "Ge12": "Si159 2.37, Si24 2.40, Si28 2.40, Ge11 2.50", "Si159": "H163 1.48, H162 1.48, Cl161 2.06, Ge12 2.37", "Cl160": "Ge11 2.19"}, "loewdin_charges_e": {"Ge11": 0.28, "Ge12": -0.11, "Si159": 0.67, "Cl160": -0.27, "mean of all atoms": 0.04}, "gap_eV": {"r²SCAN+rVV10": 1.98, "HSE06-D3(BJ)": 2.44}, "dipole_e_Å": -0.09}]}, "structures": {"about": "Positions in Å of the reacting groups and the atoms that hold them, with the vacuum along +z. The slab is periodic in its plane, so two bonded atoms may be printed a cell apart. The minima and saddles are r²SCAN+rVV10's.", "the path's start": "Ge11 8.69 7.69 14.70; Ge12 11.10 7.69 15.39; Si23 7.78 5.70 13.73; Si24 11.43 5.83 13.81; Si27 7.78 9.67 13.73; Si28 11.43 9.55 13.81; Si159 8.91 7.63 18.41; Cl160 7.26 7.67 17.12; Cl161 8.16 7.58 20.30; H162 9.64 6.38 18.13; H163 9.66 8.87 18.20", "the saddle": "Ge11 8.54 7.69 14.76; Ge12 10.96 7.69 15.18; Si23 7.77 5.68 13.75; Si24 11.44 5.77 13.79; Si27 7.77 9.70 13.75; Si28 11.45 9.60 13.79; Si159 10.54 7.67 17.79; Cl160 8.31 7.68 17.14; Cl161 9.79 7.63 19.78; H162 11.26 6.38 17.86; H163 11.23 8.97 17.88", "the path's end": "Ge11 8.38 7.69 14.95; Ge12 10.88 7.69 15.04; Si23 7.78 5.71 13.76; Si24 11.44 5.73 13.78; Si27 7.78 9.67 13.74; Si28 11.43 9.64 13.76; Si159 11.56 7.80 17.31; Cl160 7.54 7.73 16.97; Cl161 10.89 6.13 18.32; H162 13.04 7.84 17.42; H163 10.98 9.00 17.96"}, "run_times": ["relaxations with the learned potential PET-MAD and D3(BJ) (158 atoms): 49 s on 8 vCPUs (AMD EPYC).", "search for the step's paths with the learned potential PET-MAD and D3(BJ) (163 atoms): 3,822 s on 16 vCPUs (AMD EPYC).", "r²SCAN+rVV10 relaxation in our DFT code, with the learned potential PET-MAD choosing the steps, 4 runs (158 to 163 atoms): 59 to 93 s each on 16 vCPUs (AMD EPYC).", "r²SCAN+rVV10 single point in our DFT code, with a search for lower electronic states, 7 runs (158 to 163 atoms): 97 to 151 s each on 16 vCPUs (AMD EPYC).", "r²SCAN+rVV10 relaxation of a molecule in our DFT code, with the learned potential PET-MAD choosing the steps (5 atoms): 17 s on 8 vCPUs (AMD EPYC).", "r²SCAN+rVV10 single point of a molecule in our DFT code, with a search for lower electronic states (5 atoms): 21 s on 8 vCPUs (AMD EPYC).", "r²SCAN+rVV10 search for saddles and their ends in our DFT code, with the learned potential PET-MAD choosing the steps (163 atoms): 1,241 s on 16 vCPUs (AMD EPYC).", "rev-vdW-DF2 single point of a molecule in our DFT code, with a search for lower electronic states (5 atoms): 11 s on 8 vCPUs (AMD EPYC).", "RPBE single point of a molecule in our DFT code, with a search for lower electronic states (5 atoms): 7 s on 8 vCPUs (AMD EPYC).", "HSE06-D3(BJ) single point of a molecule in our DFT code, with a search for lower electronic states (5 atoms): 16 s on 8 vCPUs (AMD EPYC).", "ωB97M-V single point of a molecule in our DFT code, with a search for lower electronic states (5 atoms): 42 s on 8 vCPUs (AMD EPYC).", "rev-vdW-DF2 single point in our DFT code, with a search for lower electronic states (158 atoms): 64 s on 16 vCPUs (AMD EPYC).", "RPBE single point in our DFT code, with a search for lower electronic states (158 atoms): 59 s on 16 vCPUs (AMD EPYC).", "HSE06-D3(BJ) single point in our DFT code, with a search for lower electronic states (158 atoms): 24 s on one H200.", "ωB97M-V single point in our DFT code, with a search for lower electronic states (158 atoms): 78 s on one H200.", "rev-vdW-DF2 single points on 3 structures in our DFT code, with a search for lower electronic states (163 atoms): 290 s on 16 vCPUs (AMD EPYC).", "RPBE single points on 3 structures in our DFT code, with a search for lower electronic states (163 atoms): 156 s on 16 vCPUs (AMD EPYC).", "HSE06-D3(BJ) single points on 3 structures in our DFT code, with a search for lower electronic states (163 atoms): 79 s on one H200.", "ωB97M-V single points on 3 structures in our DFT code, with a search for lower electronic states (163 atoms): 228 s on one H200.", "r²SCAN+rVV10 force constants by finite differences in our DFT code, 4 runs (158 to 163 atoms): 391 to 822 s each on 16 vCPUs (AMD EPYC).", "r²SCAN+rVV10 force constants by finite differences in our DFT code (5 atoms): 58 s on 8 vCPUs (AMD EPYC)."]}